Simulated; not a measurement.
{"formula": "C28H26Cu2N6S4", "space_group": "P-1", "property": "band gap under pressure", "method": {"name": "r²SCAN+rVV10, from cells of slightly less and more volume with the shape and atoms relaxed, at 0 K", "program": "dft", "known_error": "In our tests of r²SCAN on nine mostly stiff crystals without moments, the gap's dE/d ln V was on average 1.0 eV from the measured one and its dE/dP 7 meV per GPa, though a soft crystal's error per GPa can be many times that."}, "notes": ["Its molecules, chains or layers are only weakly bound to one another, so the modulus, and any slope per GPa, is rough.", "The remaining notes are on the crystal's structure and ground state.", "r²SCAN+rVV10 puts Cu's and Ag's filled d levels too high, so such a compound's gap is typically 0.6 to 1.1 eV too narrow, and can close."], "values": {"gap_slope_with_pressure_meV_per_GPa": 191, "gap_slope_with_log_volume_eV": -2.7, "least_direct_gap_slope_with_log_volume_eV": -2.89, "hydrostatic_bulk_modulus_GPa": 14.1}, "structure": {"cell": {"a": 7.885, "b": 8.88, "c": 10.599, "alpha": 102.8, "beta": 95.1, "gamma": 106.43}, "sites": [["N", "2i", 0.0585, 0.3843, 0.0933], ["N", "2i", 0.1446, 0.581, 0.6393], ["N", "2i", 0.2551, 0.1739, 0.2149], ["H", "2i", 0.0109, 0.0581, 0.2611], ["H", "2i", 0.0428, 0.1841, 0.5521], ["H", "2i", 0.1088, 0.9544, 0.0888], ["H", "2i", 0.1089, 0.2646, 0.3487], ["H", "2i", 0.1573, 0.0664, 0.614], ["H", "2i", 0.1836, 0.8542, 0.8665], ["H", "2i", 0.2401, 0.9814, 0.3879], ["H", "2i", 0.3412, 0.1869, 0.4752], ["H", "2i", 0.3218, 0.6235, 0.0578], ["H", "2i", 0.3646, 0.9094, 0.6931], ["H", "2i", 0.3914, 0.5382, 0.828], ["H", "2i", 0.3895, 0.8321, 0.2674], ["H", "2i", 0.4128, 0.3961, 0.3374], ["Cu", "2i", 0.0185, 0.5105, 0.2533], ["C", "2i", 0.067, 0.3464, 0.9811], ["C", "2i", 0.0836, 0.0744, 0.5247], ["C", "2i", 0.1355, 0.1494, 0.3135], ["C", "2i", 0.201, 0.6089, 0.5453], ["C", "2i", 0.2133, 0.0961, 0.4261], ["C", "2i", 0.2202, 0.0637, 0.1004], ["C", "2i", 0.2881, 0.9694, 0.8811], ["C", "2i", 0.3231, 0.0885, 0.0017], ["C", "2i", 0.3899, 0.0001, 0.7858], ["C", "2i", 0.3953, 0.3145, 0.2416], ["C", "2i", 0.4318, 0.7354, 0.0747], ["C", "2i", 0.4655, 0.2376, 0.025], ["C", "2i", 0.4701, 0.8523, 0.1915], ["C", "2i", 0.4991, 0.3489, 0.1491], ["S", "2i", 0.0786, 0.2922, 0.8249], ["S", "2i", 0.2794, 0.6487, 0.4142]], "relaxed_in": "r²SCAN+rVV10", "starting_structure": "a measured one from the Crystallography Open Database"}, "ground_state": {"method": "r²SCAN+rVV10", "program": "dft", "energy_above_hull_meV_per_atom": 202, "band_gap_eV": 0.64, "magnetic_order": "none"}, "notes_on_the_results": {"notes": ["With 2% less and more volume (steps of 0.02 in ln V), and the shape and atoms relaxed, the pressure changes by +0.30 and −0.26 GPa, which is a bulk modulus of 14.1 GPa. Each 1% of volume changes a by 0.63%, b by 0.39% and c by 0.02%, and the angles too.", "The r²SCAN+rVV10 gap changes by +54 meV when squeezed and by −54 meV when stretched, so dE/d ln V is −2.70 eV and dE/dP is 191.4 meV per GPa.", "The least direct gap changes by +58 meV when squeezed and by −57 meV when stretched, so its dE/d ln V is −2.89 eV and its dE/dP is 204.6 meV per GPa.", "The remaining notes are on the crystal's structure and ground state.", "Its volume ends 6% smaller than in the measured structure from which it began. The calculation leaves out thermal and zero-point expansion."]}, "run_times": {"this_property": ["r²SCAN+rVV10 relaxation in a fixed cell, 11 runs (66 atoms, 64 k-points): from 40 s (1 step) to 3.2 min (9 steps) on 16 vCPUs, summing to 21 min.", "r²SCAN+rVV10 single point with band energies, 3 runs (66 atoms, bands at 64 k-points): from 31 s to 46 s (both of those: 36 k-points) on 16 vCPUs (AMD EPYC), summing to 1.8 min.", "Together these used 6.0 vCPU-hours."]}}